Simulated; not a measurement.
{"formula": "Na2Y2B2TeO10", "space_group": "P2_1/c", "property": "band gap under pressure", "method": {"name": "r²SCAN, from cells of slightly less and more volume with the shape and atoms relaxed, at 0 K", "program": "dft", "known_error": "In our tests of r²SCAN on nine mostly stiff crystals without moments, the gap's dE/d ln V was on average 1.0 eV from the measured one and its dE/dP 7 meV per GPa, though a soft crystal's error per GPa can be many times that."}, "notes": ["The slopes leave out spin–orbit coupling, which can change them.", "The remaining notes are on the crystal's structure and ground state.", "The gap in r²SCAN is typically 20 to 30% too narrow, by our tests."], "caution": "Some of these results are doubtful; see the notes after them.", "structure": {"cell": {"a": 6.29, "b": 9.968, "c": 6.743, "beta": 104.03}, "sites": [["Na", "4e", 0.4122, 0.1098, 0.8331], ["Y", "4e", 0.1262, 0.6667, 0.0229], ["B", "4e", 0.3373, 0.1, 0.3708], ["Te", "2a", 0, 0, 0], ["O", "4e", 0.0086, 0.1492, 0.8237], ["O", "4e", 0.1595, 0.6156, 0.3639], ["O", "4e", 0.2013, 0.0609, 0.4907], ["O", "4e", 0.2914, 0.0592, 0.1635], ["O", "4e", 0.4824, 0.6751, 0.0589]], "relaxed_in": "r²SCAN", "starting_structure": "a measured one from the Crystallography Open Database"}, "values": {"gap_slope_with_pressure_meV_per_GPa": null, "gap_slope_with_log_volume_eV": null, "least_direct_gap_slope_with_log_volume_eV": -3.32, "hydrostatic_bulk_modulus_GPa": 105}, "ground_state": {"method": "r²SCAN", "program": "dft", "energy_above_hull_meV_per_atom": 0, "band_gap_eV": 3.91, "band_gap_with_spin_orbit_eV": 3.91, "magnetic_order": "none"}, "notes_on_the_results": {"notes": ["With 2% less and more volume (steps of 0.02 in ln V), and the shape and atoms relaxed, the pressure changes by +2.17 and −2.05 GPa, which is a bulk modulus of 105 GPa. Each 1% of volume changes a by 0.37%, b by 0.25% and c by 0.31%, and the angles too.", "The r²SCAN gap changes by +73 meV when squeezed and by −82 meV when stretched. Those make no single slope, as the top of the valence bands moves to another k-point when squeezed. The squeezed side alone gives a dE/d ln V of −3.66 eV and the stretched side −4.08, and neither counts as a result.", "The least direct gap changes by +63 meV when squeezed and by −70 meV when stretched, so its dE/d ln V is −3.32 eV and its dE/dP is 31.5 meV per GPa."]}, "run_times": {"this_property": ["r²SCAN relaxation in a fixed cell, 7 runs (34 atoms, 96 k-points): from 23 s (2 steps) to 55 s (6 steps) on 16 vCPUs (AMD EPYC), summing to 4.7 min.", "r²SCAN single point with band energies, 3 runs (34 atoms, 24 k-points, bands at 35 k-points): 8 to 16 s each on 16 vCPUs, summing to 39 s.", "Together these used 86 vCPU-minutes."]}}